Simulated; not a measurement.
{"title": "The residual resistivity of Ta (bcc) with O between the sites, 6.0 for each 100 of all its sites", "composition, at.%": {"Ta": 94.3, "O": 5.7}, "the perfect crystal": "Ta (bcc), Im-3m (229)", "series": ["The residual resistivity of Ta (bcc) with O between the sites", "The residual resistivity of Ta (bcc) with defects, about 6 for each 100 of all the crystal's sites", "The residual resistivity of conductors with O between the sites, about 6 for each 100 of all the crystal's sites"], "method": "The Kubo–Greenwood formula, summed by our own script on the levels and velocities of plane-wave PAW DFT in VASP 6.6.1, in r²SCAN, PBEsol and LDA, all on structures that PBEsol relaxed at 520 eV on 2×2×2 k-points. Each method has one self-consistent run on each cell, on 8 other inequivalent k-points, at 400 eV, with a Gaussian smearing of 0.1 eV and the PBE PAW datasets O and Ta. The runs have no spin, and no moments were tried. A periodic cell conducts perfectly by itself, so each one's conductivity, as a mean over directions, was summed with an added scattering rate η of 0.1 to 0.5 eV (a Lorentzian's half width), and fitted to 1/(ρ + aη) + cη. The result is the cells' mean ρ, and the extrapolation is our own. The atoms are at rest, so it leaves out phonons, as well as grain boundaries, surfaces, spin–orbit coupling and localisation beyond the cell.", "structures found by": "Three supercells of different shapes each had 200 Ta sites. In each, 12 O atoms were put at random, but at least 2.45 Å apart, on images of one place. That place is the lowest that the learned potential PET-MAD found for a lone one, by relaxing it from 3 holes and points between neighbours. Each cell was shaken and relaxed on PET-MAD, and PBEsol then relaxed its atoms and its cell. The disorder is frozen in, and wasn't annealed. We didn't calculate whether the crystal would hold so much, or would hold it in this form, so a real film may instead have other defects, clusters or a second phase.", "our tests": "We compared about 680 of our results with about 3 defects for each 100 sites, in PBEsol, with the dilute limit by another method and program, which they needn't match exactly. In hosts with ample carriers, about 530 defects with no spin gave a median of 0.99 times that limit, with four fifths between 0.78 and 1.22 times, and all between 0.3 and 2.5. Another 70 weak scatterers, whose limit is under 5 µΩ·cm, gave 0.8 to 2.3 times, and 34 that were run with spin 0.2 to 1.9. In semimetals and other hosts with few carriers, 46 gave 0.1 to 3.3 times. That leaves out the cases that we call unresolved and ten whose guests lay in another place, and no larger amount was compared. The functionals share these errors, so their spread is no bound on them.", "lab check": "This method narrowly passed its lab check on crystals. r²SCAN (or PBEsol, for three with moments) was off by a factor of 1.32 on average, where our limit for passing is 1.35, against the measured residual resistivities of 21 crystals with 2 to 26% of vacancies or solutes. It gave 0.6 to 1.3 times the measured value, but 3.5 times for one nitride whose perfect crystal is unstable. It put in the right order all ten pairs that differ only in amount, and whose measured values differ by over 20%. None had interstitials or exchanged atoms, and none was of NiAl, TiN, Ru, Mo, Rh or Ir.", "results": {"r²SCAN": {"the residual resistivity, in µΩ·cm": 29.8, "the same from each cell alone, µΩ·cm": [31.5, 28.2, 29.9], "the same from η of 0.2 to 0.6 eV, µΩ·cm": 30.7, "the same for the perfect crystal, which should give zero, µΩ·cm": 0.0, "states at the Fermi level, per eV and atom": 0.96, "the perfect crystal's states there": 1.2}, "PBEsol": {"the residual resistivity, in µΩ·cm": 28.6, "the same from each cell alone, µΩ·cm": [30.3, 27.0, 28.4], "the same from η of 0.2 to 0.6 eV, µΩ·cm": 29.4, "the same for the perfect crystal, which should give zero, µΩ·cm": 0.0, "states at the Fermi level, per eV and atom": 1.0, "the perfect crystal's states there": 1.3}, "LDA": {"the residual resistivity, in µΩ·cm": 28.1, "the same from each cell alone, µΩ·cm": [29.8, 26.9, 27.7], "the same from η of 0.2 to 0.6 eV, µΩ·cm": 29.0, "the same for the perfect crystal, which should give zero, µΩ·cm": 0.0, "states at the Fermi level, per eV and atom": 1.0, "the perfect crystal's states there": 1.3}}, "the methods' range, as % of their mean": 6, "the resistivity over the number of defects for each 100 of all the sites, µΩ·cm": {"r²SCAN": 5.0, "PBEsol": 4.8, "LDA": 4.7}, "each element's rough share of the states at the Fermi level within the atoms' spheres, in r²SCAN, %": {"Ta": 100, "O": 0}, "the relaxed cells, in PBEsol": {"density, g/cm³": 16.8, "the perfect crystal's density, g/cm³": 17.1, "swelling over the perfect crystal with as many sites, % by volume (unsure by 0.5 points or more)": 2.3, "a guest's mean number of host atoms within 1.25 times its distance from the second nearest": {"Ta": 6.0}, "the largest principal strain of any cell against the perfect crystal, at equal volumes, % (unsure by up to 2 points)": 0.7, "rms move of the atoms from their sites, Å": 0.15, "shortest and typical distance from an atom of the first element to the nearest of the second, Å": {"O–O": [2.84, 4.12], "O–Ta": [1.99, 2.01], "Ta–Ta": [2.61, 2.78]}}, "the first cell": {"vectors, Å": [[-3.325, -6.565, -13.203], [3.315, -13.104, 6.591], [-14.93, -1.642, 4.942]], "atoms, Å": [["O", -3.34, -13.16, -1.62], ["O", -16.61, -11.43, -5.08], ["O", -1.68, -9.82, 1.63], ["O", -8.29, -19.65, -3.29], ["O", -6.64, -6.55, 1.7], ["O", -9.97, -8.21, -1.63], ["O", -11.62, -16.37, 6.52], ["O", -3.34, -9.82, -5.0], ["O", -9.95, -8.22, 6.6], ["O", -4.99, -14.74, -6.64], ["O", -11.63, -13.12, 0.04], ["O", -11.63, -13.17, 3.24], ["Ta", -10.32, -19.66, -3.29], ["Ta", -8.3, -18.06, -4.9], ["Ta", -6.62, -16.36, -6.61], ["Ta", -6.27, -19.64, -3.3], ["Ta", -4.93, -17.97, -4.98], ["Ta", -3.35, -16.35, -6.68], ["Ta", -1.69, -14.72, -8.35], ["Ta", -1.66, -18.01, -5.01], ["Ta", -14.88, -14.73, -5.04], ["Ta", -13.17, -12.77, -6.65], ["Ta", -14.99, -18.01, -1.7], ["Ta", -13.32, -16.39, -3.33], ["Ta", -11.63, -14.77, -4.95], ["Ta", -9.93, -13.1, -6.53], ["Ta", -8.29, -11.44, -8.16], ["Ta", -6.7, -9.81, -9.93], ["Ta", -5.03, -8.13, -11.66], ["Ta", -13.31, -19.65, -0.04], ["Ta", -11.71, -17.96, -1.64], ["Ta", -9.99, -16.39, -3.29], ["Ta", -8.31, -14.78, -4.9], ["Ta", -6.63, -13.14, -6.59], ["Ta", -5.09, -11.5, -8.34], ["Ta", -3.7, -9.79, -9.99], ["Ta", -8.31, -18.06, -1.67], ["Ta", -6.66, -16.43, -3.23], ["Ta", -5.02, -14.79, -4.63], ["Ta", -3.39, -13.13, -6.71], ["Ta", -1.66, -11.44, -8.41], ["Ta", -4.93, -18.0, -1.6], ["Ta", -3.28, -16.41, -3.3], ["Ta", -1.67, -14.77, -5.05], ["Ta", -0.01, -16.39, -3.35], ["Ta", -16.61, -9.82, -6.64], ["Ta", -15.01, -8.2, -8.24], ["Ta", -14.6, -11.4, -4.95], ["Ta", -13.2, -9.73, -6.62], ["Ta", -11.59, -8.12, -8.28], ["Ta", -15.02, -14.76, -1.77], ["Ta", -13.24, -13.11, -3.28], ["Ta", -11.53, -11.41, -4.87], ["Ta", -9.94, -9.79, -6.53], ["Ta", -8.26, -8.21, -8.19], ["Ta", -6.62, -6.53, -9.93], ["Ta", -13.32, -16.37, -0.04], ["Ta", -11.63, -14.72, -1.62], ["Ta", -9.92, -13.11, -3.28], ["Ta", -8.28, -11.48, -4.92], ["Ta", -6.65, -9.85, -6.61], ["Ta", -5.07, -8.13, -8.3], ["Ta", -3.36, -6.52, -9.96], ["Ta", -11.65, -17.98, 1.64], ["Ta", -9.96, -16.4, -0.01], ["Ta", -8.25, -14.81, -1.66], ["Ta", -6.65, -13.1, -3.27], ["Ta", -4.98, -11.42, -5.0], ["Ta", -3.37, -9.83, -7.02], ["Ta", -16.6, -9.82, -3.45], ["Ta", -8.32, -18.05, 1.62], ["Ta", -6.64, -16.43, 0.01], ["Ta", -4.96, -14.76, -1.62], ["Ta", -3.31, -13.1, -3.63], ["Ta", -1.73, -11.41, -5.09], ["Ta", -3.34, -16.45, 0.02], ["Ta", -1.74, -14.78, -1.68], ["Ta", -0.13, -13.17, -3.35], ["Ta", -0.05, -16.46, -0.07], ["Ta", -14.94, -8.16, -4.98], ["Ta", -13.32, -6.54, -6.6], ["Ta", -15.0, -11.44, -1.74], ["Ta", -13.26, -9.81, -3.28], ["Ta", -11.62, -8.16, -4.94], ["Ta", -9.94, -6.56, -6.57], ["Ta", -13.67, -13.12, -0.03], ["Ta", -11.62, -11.52, -1.57], ["Ta", -9.94, -9.82, -3.24], ["Ta", -8.26, -8.21, -4.94], ["Ta", -6.63, -6.57, -6.58], ["Ta", -4.97, -4.92, -8.27], ["Ta", -13.33, -16.4, 3.27], ["Ta", -11.63, -14.78, 1.63], ["Ta", -9.6, -13.11, 0.0], ["Ta", -8.2, -11.45, -1.65], ["Ta", -6.56, -9.89, -3.31], ["Ta", -4.93, -8.23, -4.99], ["Ta", -3.3, -6.57, -6.66], ["Ta", -9.93, -16.41, 3.29], ["Ta", -8.22, -14.82, 1.65], ["Ta", -6.61, -13.13, 0.06], ["Ta", -4.93, -11.55, -1.58], ["Ta", -3.3, -9.85, -2.98], ["Ta", -1.72, -8.22, -4.99], ["Ta", -6.62, -16.46, 3.3], ["Ta", -5.02, -14.86, 1.74], ["Ta", -3.42, -13.21, 0.39], ["Ta", -1.73, -11.58, -1.59], ["Ta", -0.12, -9.8, -3.29], ["Ta", -1.7, -14.87, 1.72], ["Ta", -0.1, -13.2, -0.02], ["Ta", 1.3, -14.79, 1.62], ["Ta", -16.6, -6.57, -3.34], ["Ta", -14.97, -8.18, -1.67], ["Ta", -13.34, -6.52, -3.33], ["Ta", -13.37, -9.87, 0.04], ["Ta", -11.98, -8.21, -1.63], ["Ta", -9.96, -6.62, -3.28], ["Ta", -8.31, -4.98, -4.95], ["Ta", -13.66, -13.15, 3.27], ["Ta", -11.62, -11.49, 1.64], ["Ta", -9.94, -9.81, -0.01], ["Ta", -7.96, -8.26, -1.69], ["Ta", -6.57, -6.57, -3.37], ["Ta", -4.97, -4.98, -4.98], ["Ta", -11.64, -14.79, 4.88], ["Ta", -9.6, -13.15, 3.3], ["Ta", -8.21, -11.41, 1.67], ["Ta", -6.54, -9.85, 0.04], ["Ta", -4.92, -8.21, -1.65], ["Ta", -3.28, -6.57, -3.32], ["Ta", -1.67, -4.94, -4.97], ["Ta", -12.91, -3.3, -0.02], ["Ta", -8.17, -14.78, 4.95], ["Ta", -6.59, -13.11, 3.35], ["Ta", -4.99, -11.43, 1.76], ["Ta", -3.28, -9.84, 0.09], ["Ta", -1.64, -8.15, -1.61], ["Ta", -4.97, -14.77, 5.03], ["Ta", -3.37, -13.18, 3.43], ["Ta", -1.67, -11.83, 1.74], ["Ta", -0.08, -9.81, 0.04], ["Ta", -1.68, -14.77, 4.99], ["Ta", -0.01, -13.15, 3.37], ["Ta", 1.6, -11.52, 1.6], ["Ta", -14.96, -4.89, -1.64], ["Ta", -14.93, -8.18, 1.64], ["Ta", -13.3, -6.54, 0.03], ["Ta", -11.58, -4.98, -1.67], ["Ta", -13.28, -9.84, 3.27], ["Ta", -11.61, -8.25, 1.67], ["Ta", -9.92, -6.62, -0.03], ["Ta", -8.29, -4.94, -1.7], ["Ta", -6.66, -3.34, -3.28], ["Ta", -11.66, -11.58, 4.83], ["Ta", -9.94, -9.87, 3.28], ["Ta", -8.24, -8.17, 1.67], ["Ta", -6.57, -6.52, -0.32], ["Ta", -4.95, -4.89, -1.72], ["Ta", -3.35, -3.35, -3.28], ["Ta", -11.63, -14.8, 8.16], ["Ta", -9.95, -13.17, 6.55], ["Ta", -8.21, -11.49, 4.96], ["Ta", -6.6, -9.81, 3.36], ["Ta", -5.01, -8.13, 1.68], ["Ta", -3.35, -6.47, -0.07], ["Ta", -1.63, -4.89, -1.7], ["Ta", -8.28, -14.76, 8.24], ["Ta", -6.6, -13.11, 6.64], ["Ta", -4.96, -11.46, 5.03], ["Ta", -3.31, -9.83, 3.26], ["Ta", -1.66, -7.81, 1.6], ["Ta", 0.07, -6.48, -0.07], ["Ta", -3.29, -13.08, 6.63], ["Ta", -1.66, -11.47, 4.95], ["Ta", -0.01, -9.85, 3.19], ["Ta", 0.01, -13.06, 6.57], ["Ta", 1.66, -11.47, 4.9], ["Ta", -14.92, -4.89, 1.58], ["Ta", -13.24, -6.56, 3.28], ["Ta", -11.52, -4.96, 1.68], ["Ta", -9.89, -3.33, 0.02], ["Ta", -13.25, -9.82, 6.53], ["Ta", -11.56, -8.21, 4.95], ["Ta", -9.93, -6.55, 3.31], ["Ta", -8.25, -4.95, 1.67], ["Ta", -6.66, -3.29, 0.01], ["Ta", -11.7, -11.53, 8.21], ["Ta", -9.99, -10.22, 6.58], ["Ta", -8.34, -8.25, 5.03], ["Ta", -6.64, -6.55, 3.71], ["Ta", -5.04, -4.92, 1.65], ["Ta", -3.35, -3.24, -0.04], ["Ta", -1.66, -1.64, -1.69], ["Ta", -10.02, -13.1, 9.87], ["Ta", -8.32, -11.49, 8.25], ["Ta", -6.61, -9.85, 6.65], ["Ta", -4.95, -8.21, 5.01], ["Ta", -3.4, -6.47, 3.28], ["Ta", -1.75, -4.86, 1.53], ["Ta", 0.0, -3.24, -0.08], ["Ta", -1.66, -8.15, 4.57], ["Ta", 0.05, -6.44, 3.21], ["Ta", -13.25, -3.28, 3.28], ["Ta", -13.23, -6.47, 6.55], ["Ta", -11.58, -4.85, 4.9], ["Ta", -9.94, -3.25, 3.3], ["Ta", -8.27, -1.62, 1.71], ["Ta", -11.57, -11.33, -8.23], ["Ta", -6.61, -3.25, 3.33], ["Ta", -4.95, -1.66, 1.62], ["Ta", -11.63, -14.72, 11.47]]}, "run_times": ["relaxations with the learned potential PET-MAD, and not DFT, 5 runs (55 to 212 atoms): 25 to 104 s each on 4 vCPUs (AMD EPYC).", "PBEsol relaxation, in VASP, 8 runs (200 to 212 atoms): 633 to 6,345 s each on 32 vCPUs (AMD EPYC, Intel Xeon).", "r²SCAN single point with optical matrix elements, in VASP, 6 runs (200 to 212 atoms): 2,506 to 5,625 s each on 32 vCPUs (AMD EPYC).", "PBEsol single point with optical matrix elements, in VASP, 6 runs (200 to 212 atoms): 971 to 2,755 s each on 32 vCPUs (AMD EPYC, Intel Xeon).", "LDA single point with optical matrix elements, in VASP, 6 runs (200 to 212 atoms): 1,399 to 3,420 s each on 32 vCPUs (AMD EPYC)."]}